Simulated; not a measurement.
{"formula": "YPdAgAu", "space_group": "F-43m", "property": "Mössbauer parameters", "of": {"nucleus": "197Au"}, "method": {"name": "r²SCAN", "program": "dft", "known_error": "In our tests on ten salts, and no alloy, its splittings missed the measured ones by 0.4 mm/s on average, and by as much where they were small."}, "notes": ["The parameters are for atoms at rest. They are calculated with harder PAW data than usual. Velocities are for the γ ray of 77.3 keV.", "The line was fitted to shifts from −1.47 to +2.45 mm/s, so one outside that range may be further off.", "The values leave out spin–orbit coupling."], "structure": {"cell": {"a": 6.766}, "sites": [["Y", "4a", 0, 0, 0], ["Pd", "4c", 0.25, 0.25, 0.25], ["Ag", "4b", 0.5, 0.5, 0.5], ["Au", "4d", 0.75, 0.75, 0.75]], "relaxed_in": "r²SCAN", "starting_structure": "a calculated one from the Alexandria database"}, "values": {"sites": {"Au": {"isomer_shift_mm_per_s": null, "quadrupole_splitting_mm_per_s": 0}}}, "ground_state": {"method": "r²SCAN", "program": "dft", "energy_above_hull_meV_per_atom": 84, "magnetic_order": "none"}, "notes_on_the_results": {"notes": ["At Au the isomer shift comes out as +5.60 mm/s.", "By Löwdin's projections, Au's d orbitals hold 9.65 electrons. These counts move charge from anions to cations, so they compare only between sites with like neighbours, and to about 0.03 electron.", "The isomer shift is against a source in Pt, from the density at the nucleus by a straight line that is fitted to the measured shifts of 12 sites. It misses those by nearly a fifth of their range, so the shift isn't given as a value."]}, "run_times": {"this_property": ["r²SCAN single point with electric field gradients, 2 runs (4 atoms, 800 eV cutoff): 25 s (17×17×17 k-mesh) and 55 s (23×23×23 k-mesh) on 4 vCPUs (AMD EPYC).", "r²SCAN single point (4 atoms, 14×14×14 k-mesh): 17 s on 4 vCPUs (AMD EPYC).", "Together these used 6.5 vCPU-minutes."]}}